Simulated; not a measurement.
{"formula": "C12H8Cl2N2Pb", "space_group": "C2/c", "property": "orbital make-up of the electronic states", "method": {"name": "r²SCAN+rVV10, with Löwdin's projections of the states", "program": "our DFT code", "known_error": "In our tests on 61 crystals, our DFT code and VASP agreed within 0.05 eV on a centre and 1 point on a share nine times in ten, but another choice of orbitals often changes a share by 10 to 60% of itself, and typically moves a centre by 0.1 eV, or by 0.3 for an early metal's d and 0.7 for a metal's p."}, "notes": ["Our DFT code projects the states on free atoms' orbitals, made orthogonal by Löwdin's method, and our own script averages over energy, so counts and shares are approximate.", "A shell's centre is the mean energy of the middle 80% of its filled states, over all its element's atoms, and its marks are the means around their 10% and 90% points. Its count includes its share of the bonds, so a formally empty shell has one too.", "Energies are from the valence-band top, and states are counted down to −12 eV, or −17 for Pb 6s. A shell may have gaps between its marks, so its centre is a mean and needn't be a level. Weight in a distant band can pull a mark far out, and the centre too.", "The shares of the highest filled and the lowest empty state are means over any states that are degenerate with them. Those within 0.3 eV can differ, since a flatter band nearby can outweigh that state.", "The rest of the states lies in shells that aren't named, such as most elements' outer s, or in no orbital, as between the atoms.", "These states are calculated without spin–orbit coupling, which would split Pb 6p.", "The remaining notes are on the crystal's structure and ground state.", "Without spin–orbit coupling, the gap in r²SCAN+rVV10 of a halide of Tl or Pb is typically about 10% too narrow."], "caution": "Some of these results are doubtful; see the notes after them.", "structure": {"cell": {"a": 15.591, "b": 10.128, "c": 8.1, "beta": 103.99}, "sites": [["N", "8f", 0.0718, 0.245, 0.3884], ["H", "8f", 0.0676, 0.2061, 0.8685], ["H", "8f", 0.1652, 0.341, 0.5698], ["H", "8f", 0.1838, 0.0828, 0.0695], ["H", "8f", 0.2427, 0.1344, 0.6938], ["Pb", "4e", 0, 0.4532, 0.25], ["C", "8f", 0.037, 0.1145, 0.8145], ["C", "8f", 0.0382, 0.1285, 0.3205], ["C", "8f", 0.0763, 0.0064, 0.3851], ["C", "8f", 0.1421, 0.2448, 0.5187], ["C", "8f", 0.1524, 0.0095, 0.52], ["C", "8f", 0.1851, 0.1289, 0.5878], ["Cl", "8f", 0.1253, 0.4118, 0.048]], "relaxed_in": "r²SCAN+rVV10", "starting_structure": "a measured one from the Crystallography Open Database"}, "values": {"filled_shells": {"N 2p": {"electrons_per_atom": 3.5, "centre_eV": -4.48, "lower_mark_eV": -9.8, "upper_mark_eV": -1.2}, "H 1s": {"electrons_per_atom": 0.7, "centre_eV": -5.89, "lower_mark_eV": -10.1, "upper_mark_eV": -3.2}, "Pb 6s": {"electrons_per_atom": 1.9, "centre_eV": -5.53, "lower_mark_eV": -7.7, "upper_mark_eV": -0.1}, "Pb 6p": {"electrons_per_atom": 1.1, "centre_eV": -2.26, "lower_mark_eV": -4.2, "upper_mark_eV": -1.4}, "C 2p": {"electrons_per_atom": 2.8, "centre_eV": -5.09, "lower_mark_eV": -10.0, "upper_mark_eV": -1.2}, "Cl 3p": {"electrons_per_atom": 5.6, "centre_eV": -1.36, "lower_mark_eV": -2.6, "upper_mark_eV": -0.4}}, "shares_within_0.3_eV_of_the_valence_band_top_percent": {"Cl 3p": 65, "Pb 6s": 18, "N 2p": 7, "C 2p": 4, "Pb 6p": 2, "H 1s": 1, "the rest": 3}, "shares_within_0.3_eV_of_the_conduction_band_bottom_percent": {"C 2p": 69, "N 2p": 24, "Pb 6p": 1, "Cl 3p": 1, "the rest": 4}, "shares_of_the_highest_filled_state_percent": {"Cl 3p": 62, "Pb 6s": 18, "N 2p": 9, "C 2p": 5, "Pb 6p": 3, "H 1s": 1, "the rest": 3}, "shares_of_the_lowest_empty_state_percent": {"C 2p": 65, "N 2p": 27, "Pb 6p": 3, "Cl 3p": 1, "the rest": 4}}, "ground_state": {"method": "r²SCAN+rVV10", "program": "our DFT code", "energy_above_hull_meV_per_atom": 183, "magnetic_order": "none"}, "notes_on_the_results": {"notes": ["What a shell has below the lowest energy that is counted, as in the 2s bands of N, O and F, is left out, so its count can be short. That limit may run through a band here, so the marks and centres of H 1s and C 2p may depend on it."]}, "run_times": {"this_property": ["Our DFT code, r²SCAN+rVV10 single point with density of states (50 atoms, 36 k-points, 7×7×7 k-mesh for the density of states): 79 s on 16 vCPUs (AMD EPYC)."]}}